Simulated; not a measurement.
{"formula": "EuAg2InS4", "space_group": "I-42m", "property": "band gap", "method": {"name": "HSE06, without phonons or spin–orbit coupling", "program": "dft", "known_error": "In our tests HSE06 left no gap in two magnets that are measured to have one of about 1 eV or more."}, "notes": ["The calculation keeps the crystal's symmetry, so it could miss a gap that needs orbitals or charges to order, or atoms to pair.", "The remaining notes are on the crystal's structure and ground state.", "r²SCAN puts Eu's filled 4f levels too high, which narrows the gap of a compound of divalent Eu or closes it, and its volume can be 5% too small.", "r²SCAN can choose the wrong magnetic order in a metal."], "caution": "The crystal's structure or ground state is in some doubt; see the notes after the results.", "values": {"band_gap_eV": 0.0}, "structure": {"cell": {"a": 6.987, "c": 7.38}, "sites": [["Ag", "4d", 0, 0.5, 0.25], ["Eu", "2a", 0, 0, 0], ["In", "2b", 0, 0, 0.5], ["S", "8i", 0.202, 0.202, 0.3004]], "relaxed_in": "r²SCAN", "starting_structure": "a calculated one from the Alexandria database"}, "ground_state": {"method": "r²SCAN", "program": "dft", "energy_above_hull_meV_per_atom": 40, "band_gap_eV": 0.0, "magnetic_order": "ferromagnetic", "kind_of_order_is_decided_in_this_method": false}, "notes_on_the_results": {"notes": ["Neither spin has a gap at the Fermi level in HSE06.", "The remaining notes are on the crystal's structure and ground state.", "The magnetic order is undecided, since the lowest states are too close to rank with confidence."]}, "run_times": {"this_property": ["HSE06 single point with band energies, 2 runs (8 atoms, 5×5×5 k-mesh, bands at 11 k-points, spin-polarised): 2.1 to 2.8 min each on 16 vCPUs (Intel Xeon).", "PBEsol+U single point, 2 runs (8 atoms, 16 k-points, spin-polarised): 10 to 14 s each on 4 vCPUs (Intel Xeon).", "PBEsol+U search for the lowest filling of the orbitals (8 atoms, 16 k-points, spin-polarised, light settings): 10 s on 4 vCPUs (Intel Xeon).", "Together these used 81 vCPU-minutes."]}}